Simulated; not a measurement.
{"formula": "Y3RhAl3Ge2", "space_group": "P-62m", "property": "relaxed structure and formation energy", "method": {"name": "r²SCAN", "program": "dft", "known_error": "On alloys and other crystals with few anions or none in our tests, it missed measured formation enthalpies by 0.05 eV per atom and volumes by 1.5% on average. Its competing phases and elements may have used any of our builds. Put on one zero, their energies agreed within 0.13 meV per atom in nine of ten, but about one magnetic run in fifty ended in another state."}, "notes": ["A learned potential took the relaxation's first steps, and DFT finished it. No distortion of lower symmetry was looked for, except any that an order of spins or orbitals brings, so the crystal may be unstable against one.", "The hull is built from a list of measured and predicted phases of these elements, in the same method. Most of those were relaxed by a learned potential and then loosely by DFT, which in a few left the potential's cell as it was.", "In our tests the cohesive energies of 22 transition metals missed by 0.4 eV per atom on average, and a compound carries its elements' errors in proportion.", "The states at the Fermi level are averaged over about 0.1 eV.", "The formation energy is relative to hcp Y (ferromagnetic in r²SCAN, unlike the real metal; the moments lower that metal by about 40 meV per Y atom), fcc Rh, fcc Al and diamond Ge.", "Our list of phases has no other structure of this formula, so none was compared."], "structure": {"cell": {"a": 6.939, "c": 4.239}, "sites": [["Y", "3f", 0.4139, 0, 0], ["Rh", "1a", 0, 0, 0], ["Al", "3g", 0.7713, 0, 0.5], ["Ge", "2d", "1/3", "2/3", 0.5]], "relaxed_in": "r²SCAN", "before_relaxation": {"source": "a calculated one from the Alexandria database", "space_group": "P-62m", "cell": {"a": 6.986, "c": 4.235}, "sites": [["Y", "3f", 0.4131, 0, 0], ["Rh", "1a", 0, 0, 0], ["Al", "3g", 0.7704, 0, 0.5], ["Ge", "2d", "1/3", "2/3", 0.5]]}}, "values": {"formation_energy_eV_per_atom": -0.956, "energy_above_hull_meV_per_atom": 0, "cohesive_energy_eV_per_atom": 4.99, "band_gap_eV": 0.0, "states_at_fermi_level_per_eV_per_atom": 0.26, "unenhanced_sommerfeld_coefficient_mJ_per_K2_per_mol_of_atoms": 0.61, "density_g_per_cm3": 5.6, "volume_Å3_per_atom": 19.64, "magnetic_order": "none", "dimensions_of_bonding": 3, "is_polar": false, "nearest_neighbours_Å": {"Rh–Al": 2.65, "Al–Ge": 2.75, "Y–Rh": 2.87}, "neighbours": {"Y": "1 Rh at 2.87 Å, 4 Ge at 2.98 Å, 6 Al (2 at 3.26 and 4 at 3.27 Å) and 4 Y at 3.62 Å", "Rh": "6 Al at 2.65 Å and 3 Y at 2.87 Å", "Al": "2 Rh at 2.65 Å, 2 Al at 2.75 Å, 2 Ge at 2.75 Å and 6 Y (2 at 3.26 and 4 at 3.27 Å)", "Ge": "3 Al at 2.75 Å and 6 Y at 2.98 Å"}, "lowest_mixture_of_other_formulas": [{"formula": "Y2Rh3Al9", "space_group": "Cmcm", "share_of_atoms": 0.518, "formation_energy_eV_per_atom": -0.894, "structure_is_from": "the Materials Project"}, {"formula": "Y4Ge3", "space_group": "I-43d", "share_of_atoms": 0.259, "formation_energy_eV_per_atom": -1.013, "structure_is_by_analogy": true}, {"formula": "YGe", "space_group": "Cmcm", "share_of_atoms": 0.222, "formation_energy_eV_per_atom": -0.977, "structure_is_from": "the Materials Project"}], "energy_above_that_mixture_meV_per_atom": -13}, "notes_on_the_results": {"notes": ["The relaxed crystal is itself among the listed phases, one from OQMD.", "No lower state came from starting with parallel spins."]}, "run_times": {"relaxation_and_ground_state": ["The learned potential PET-MAD, first guess at the structure, which DFT may not use (9 atoms): 15 s on 4 vCPUs (AMD EPYC).", "r²SCAN single point, 5 runs (9 atoms): from 8 s (225 k-points, light settings) to 17 s (588 k-points) on 4 vCPUs (AMD EPYC), summing to 66 s.", "r²SCAN relaxation (9 atoms, 243 k-points, 5 steps): 18 s on 4 vCPUs (AMD EPYC).", "r²SCAN single point with band energies (9 atoms, 324 k-points, bands at 134 k-points): 10 s on 16 vCPUs (AMD EPYC).", "Together these used 9.3 vCPU-minutes."]}}